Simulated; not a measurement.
{"formula": "Y2CuAuO4", "space_group": "P-6m2", "property": "Bader charges", "method": {"name": "r²SCAN, with Bader's analysis of the density", "program": "our DFT code", "known_error": "In our tests on over 100 crystals, our DFT code's and VASP's mean charges of an element differed by 0.01 e in the median, and by about 0.3 e at most, in perchlorates, where our DFT code's match a calculation with all the electrons."}, "notes": ["Sites are numbered by element in the order of the structure's list, and are given only where an element's atoms differ by 0.05 e or more.", "A Bader charge is not an oxidation state: in a salt it's usually smaller, and in an alloy it also counts how the atoms share the space.", "Our own script averages the atoms' charges, and gives any maximum of the density on a bond between two like atoms of a non-metal or metalloid to those atoms.", "The values leave out spin–orbit coupling.", "The remaining notes are on the crystal's structure and ground state.", "r²SCAN binds monovalent Cu in oxides too weakly against divalent Cu and the metal, by about 0.1 eV for each Cu atom in our test against measurement. So it makes Cu₂O unstable against CuO and Cu, though the real one is stable.", "r²SCAN puts Cu's and Ag's filled d levels too high, so such a compound's gap is typically 0.8 to 1.5 eV too narrow, and can close."], "structure": {"cell": {"a": 3.545, "c": 11.691}, "sites": [["Y", "2g", 0, 0, 0.2421], ["Cu", "1c", "1/3", "2/3", 0], ["Au", "1f", "2/3", "1/3", 0.5], ["O", "2h", "1/3", "2/3", 0.1546], ["O", "2i", "2/3", "1/3", 0.3272]], "relaxed_in": "r²SCAN", "starting_structure": "a calculated one from the Open Quantum Materials Database"}, "values": {"mean_charges_e": {"Y": 2.24, "Cu": 0.54, "Au": 0.36, "O": -1.34}, "charges_of_unlike_sites_e": {"O1": -1.39, "O2": -1.3}, "mean_basin_volumes_Å3": {"Y": 12.7, "Cu": 19.4, "Au": 25.7, "O": 14.2}}, "ground_state": {"method": "r²SCAN", "program": "our DFT code", "energy_above_hull_meV_per_atom": 95, "magnetic_order": "none"}, "run_times": {"this_property": ["Our DFT code, r²SCAN single point with Bader charges (8 atoms, 484 k-points): 25 s on 4 vCPUs (AMD EPYC)."]}}